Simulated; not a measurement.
{"formula": "Hf3Ru3GeSi2", "space_group": "P-62m", "property": "plasma frequency and Fermi velocity", "method": {"name": "r²SCAN", "program": "The DFT code and BoltzTraP2 26.3.1", "known_error": "In our tests on 28 metals, its plasma frequencies missed the measured ones by 13% in the median and were mostly too high, most of all in the magnets Fe and FeSn, at 1.7 and 2.6 times the measured."}, "notes": ["BoltzTraP2 interpolated the bands from 312 irreducible k-points. The sums over the Fermi surface are at 300 K, without spin–orbit coupling. The plasma frequency is Drude's, unscreened. All electrons are taken to have one mean free path λ, which isn't calculated. Correlations that make electrons heavier are left out."], "structure": {"cell": {"a": 6.614, "c": 3.754}, "sites": [["Hf", "3f", 0.4206, 0, 0], ["Ru", "3g", 0.7494, 0, 0.5], ["Ge", "1a", 0, 0, 0], ["Si", "2d", "1/3", "2/3", 0.5]], "relaxed_in": "r²SCAN", "starting_structure": "a calculated one from the Open Quantum Materials Database"}, "values": {"plasma_frequency_eV": 4.07, "rms_fermi_velocity_1e5_m_per_s": 5.22, "resistivity_times_mean_free_path_1e-16_ohm_m2": 16.1, "lowest_plasma_frequency_eV": 2.18, "highest_plasma_frequency_eV": 6.33, "resistivity_times_mean_free_path_along_best_axis_1e-16_ohm_m2": 7.13, "resistivity_times_mean_free_path_along_worst_axis_1e-16_ohm_m2": 43.9}, "ground_state": {"method": "r²SCAN", "program": "dft", "energy_above_hull_meV_per_atom": 58, "magnetic_order": "none"}, "notes_on_the_results": {"notes": ["The plasma frequency is 2.18 eV in the ab plane and 6.33 along c, with a root mean square of 4.07. On their own k-mesh, these sums have 0.37 states per eV and atom at the Fermi level.", "The resistivity times λ is 43.9 × 10⁻¹⁶ Ω m² in the ab plane and 7.13 along c, with a harmonic mean of 16.1."]}, "run_times": {"this_property": ["r²SCAN single point with band energies, 2 runs (9 atoms, 396 k-points): 23 s (bands at 56 k-points) and 32 s (bands at 140 k-points) on 4 vCPUs (AMD EPYC).", "r²SCAN single point with band energies, 3 runs (9 atoms, 396 k-points): from 21 s (bands at 312 k-points) to 26 s (bands at 320 k-points) on 16 vCPUs, summing to 70 s.", "BoltzTraP2, band interpolation and Boltzmann transport, 3 runs (9 atoms, 5 bands): from 4 s (56 irreducible k-points) to 4 s (312 irreducible k-points) on 4 vCPUs (AMD EPYC), summing to 12 s.", "Together these used 23 vCPU-minutes."]}}